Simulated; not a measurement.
{"formula": "RaPa2S5", "space_group": "I4/mcm", "property": "relaxed structure and formation energy", "method": {"name": "r²SCAN+rVV10", "program": "dft", "known_error": "On compounds of Pa to Cm in our tests, with or without rVV10, it missed over 50 measured formation enthalpies by 0.07 to 0.08 eV per atom and 147 volumes by 2.2% on average."}, "notes": ["A learned potential took the relaxation's first steps, and DFT finished it. No distortion of lower symmetry was looked for, except any that an order of spins or orbitals brings, so the crystal may be unstable against one.", "The values with spin–orbit coupling rest on a further run, with no atom moved and the spins started along c. All the others leave it out. With Pa to Cm we haven't tested the coupling's effect on the formation energy against measurement, and it can differ much between functionals and between programs.", "The hull is built from a list of measured and predicted phases of these elements, in the same method. Most of those were relaxed by a learned potential and then loosely by DFT, which in a few left the potential's cell as it was.", "In our tests the cohesive energies of Th to Cm missed by up to 1 eV per atom.", "A label such as S1 counts that element's sites, in the structure's order.", "The formation energy is relative to bcc Ra, tetragonal Pa and orthorhombic S₈.", "Nearly all the compounds of Ra from which the hull is built are copies of like elements' compounds, so a missing competing phase is likelier than usual.", "Few compounds of Pa have been made, so a missing competing phase is likelier than usual.", "A partly filled 5f shell has several states in r²SCAN, and a calculation can end in one that is up to 0.1 eV per atom above the lowest, with another gap and another ranking of the magnetic orders.", "The moments on protactinium are the spins alone, without the orbital moment, which opposes the spin and is usually as large or larger. The real moments on protactinium, and their order, may be quite different, or they may vanish.", "Radium and protactinium have no stable isotopes, so this crystal is radioactive.", "r²SCAN+rVV10 can give a metal moments that are too large, or that the real one lacks, and can choose the wrong order."], "caution": "Some of these results are doubtful; see the notes after them.", "values": {"formation_energy_eV_per_atom": -2.097, "energy_above_hull_meV_per_atom": 0, "cohesive_energy_eV_per_atom": 5.94, "band_gap_eV": 0.0, "states_at_fermi_level_per_eV_per_atom": 0.21, "unenhanced_sommerfeld_coefficient_mJ_per_K2_per_mol_of_atoms": 0.49, "density_g_per_cm3": 7.1, "volume_Å3_per_atom": 24.79, "magnetic_order": "ferromagnetic", "kind_of_order_is_decided_in_this_method": false, "net_moment_μB_per_formula_unit": 2.0, "formation_energy_with_spin_orbit_eV_per_atom": -2.104, "band_gap_with_spin_orbit_eV": 0.0, "states_at_fermi_level_with_spin_orbit_per_eV_per_atom": 0.47, "dimensions_of_bonding": 3, "is_polar": false, "nearest_neighbours_Å": {"Pa–S": 2.71, "Ra–S": 3.37}, "neighbours": {"Ra": "10 S (8 at 3.37 and 2 at 3.48 Å)", "Pa": "8 S (2 at 2.71, 2 at 2.84 and 4 at 2.90 Å) and 1 Pa at 3.39 Å", "S1": "4 Pa at 2.84 Å and 2 Ra at 3.48 Å", "S2": "3 Pa (1 at 2.71 and 2 at 2.90 Å) and 2 Ra at 3.37 Å"}, "lowest_mixture_of_other_formulas": [{"formula": "RaPaS3", "space_group": "Pnma", "share_of_atoms": 0.625, "formation_energy_eV_per_atom": -2.145, "structure_is_by_analogy": true}, {"formula": "PaS2", "space_group": "P-62m", "share_of_atoms": 0.375, "formation_energy_eV_per_atom": -1.935, "structure_is_by_analogy": true}], "energy_above_that_mixture_meV_per_atom": -31}, "structure": {"cell": {"a": 7.55, "c": 13.914}, "sites": [["Ra", "4a", 0, 0, 0.25], ["Pa", "8h", 0.1586, 0.6586, 0], ["S", "4c", 0, 0, 0], ["S", "16l", 0.1471, 0.6471, 0.3745]], "relaxed_in": "r²SCAN+rVV10", "before_relaxation": {"source": "a guess, made by putting other elements into another crystal's structure, with its cell estimated from like compounds, by learned potentials and a fit to DFT's volumes", "space_group": "I4/mcm", "cell": {"a": 7.62, "c": 13.907}, "sites": [["Ra", "4a", 0, 0, 0.25], ["Pa", "8h", 0.1573, 0.6573, 0], ["S", "4c", 0, 0, 0], ["S", "16l", 0.1491, 0.6491, 0.3733]]}}, "notes_on_the_results": {"notes": ["The states at the Fermi level are averaged over about 0.1 eV. Its bands overlap so little that this average may be what gives it most of them, so they and the Sommerfeld coefficient are only rough.", "Through its 10 S, Ra shares faces with 8 Pa, edges with 4 Ra, and corners with 2 Ra and 8 Pa. Through its 8 S, Pa shares faces with 4 Ra and 5 Pa, and corners with 4 Ra and 2 Pa.", "Another structure of this formula, one built by analogy with a form of BaU₂S₅, in space group P2_1/c, lies 18 meV per atom above the crystal.", "The relaxed crystal is itself among the listed phases, one built by analogy with a form of BaPa₂S₅.", "The magnetic order is undecided, since the lowest states are too close to rank with confidence.", "Any gap is under 0.05 eV, as the valence and conduction bands touch or nearly do. r²SCAN puts the filled 5f levels of protactinium too high and the empty ones too low, which can close a gap, and then makes its magnetic order unreliable.", "With spin–orbit coupling it has no gap, as the valence and conduction bands, of both spins together, touch. Without it there is none, as they touch."]}, "run_times": {"relaxation_and_ground_state": ["The learned potential PET-MAD, first guess at the structure, which DFT may not use (16 atoms): 26 s on 4 vCPUs (Intel Xeon).", "r²SCAN+rVV10 single point, 2 runs (16 atoms): 51 s (147 k-points, light settings) and 2.5 min (3×3×3 k-mesh, spin-polarised) on 4 vCPUs (Intel Xeon).", "r²SCAN+rVV10 single point, 15 runs (spin-polarised): from 56 s (16 atoms, 147 k-points, light settings) to 6.7 min (32 atoms, 128 k-points) on 16 vCPUs (Intel Xeon), summing to 40 min.", "r²SCAN+rVV10 relaxation, 2 runs (spin-polarised): 3.3 min (16 atoms, 5×5×5 k-mesh, 7 steps) and 8.9 min (32 atoms, 32 k-points, 5 steps) on 16 vCPUs (Intel Xeon).", "r²SCAN+rVV10 single point with band energies, 5 runs (16 atoms, 256 k-points, spin-polarised): from 1.9 min (bands at 6 k-points) to 2.7 min (bands at 199 k-points) on 16 vCPUs (Intel Xeon), summing to 12 min.", "r²SCAN+rVV10 single point with density of states (16 atoms, 75 k-points, 600-point k-mesh for the density of states, spin-polarised): 90 s on 16 vCPUs (Intel Xeon).", "r²SCAN+rVV10+SOC single point with density of states (16 atoms, 75 k-points, 600-point k-mesh for the density of states): 5.6 min on 16 vCPUs (Intel Xeon).", "r²SCAN+rVV10+SOC single point with band energies (16 atoms, 75 k-points, bands at 13 k-points): 3.2 min on 16 vCPUs (Intel Xeon).", "Together these used 20 vCPU-hours."]}}